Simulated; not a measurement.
{"formula": "Sr2EuUO6", "space_group": "P2_1/c", "property": "a calculation that gave no result", "of": {"calculation": "the analysis of the shells"}, "method": {"name": "the analysis of the shells, for the crystal as relaxed in r²SCAN", "program": "dft"}, "notes": ["The remaining notes are on the crystal's structure and ground state.", "r²SCAN can make the volume of a compound of divalent Eu 5% too small. It also binds trivalent Eu too weakly, by about 0.6 eV for each Eu atom beyond its usual error, in our test against measurement.", "A partly filled 5f shell has several states in r²SCAN, and a calculation can end in one that is up to 0.1 eV per atom above the lowest, with another gap and another ranking of the magnetic orders.", "The ground state's moments on uranium are the spins alone, without the orbital moments that spin–orbit coupling brings. The real moments on uranium, and their order, may be quite different, or they may vanish.", "r²SCAN can give a metal moments that are too large, or that the real one lacks, and can choose the wrong order."], "caution": "The crystal's structure or ground state is in some doubt; see the notes after the results.", "structure": {"cell": {"a": 5.993, "b": 6.157, "c": 10.448, "beta": 125}, "sites": [["Sr", "4e", 0.2344, 0.0478, 0.7477], ["Eu", "2a", 0, 0, 0], ["U", "2d", 0.5, 0, 0.5], ["O", "4e", 0.1621, 0.1884, 0.4476], ["O", "4e", 0.2487, 0.7166, 0.4354], ["O", "4e", 0.3733, 0.0484, 0.2645]], "relaxed_in": "r²SCAN", "starting_structure": "a guess, made by putting other elements into another crystal's structure, and relaxing or resizing it with learned potentials"}, "ground_state": {"method": "r²SCAN", "program": "dft", "energy_above_hull_meV_per_atom": 0, "magnetic_order": "antiferromagnetic", "kind_of_order_is_decided_in_this_method": false}, "notes_on_the_results": {"notes": ["The DFT code has no result, since this run didn't finish.", "The remaining notes are on the crystal's structure and ground state.", "Its Eu has a moment of about 6 μB, which marks it as trivalent, or nearly so. The real trivalent ion has no moment in its ground state, since its orbital moment, which is left out here, cancels its spin. r²SCAN also puts its one empty majority-spin 4f level at or just above the Fermi level, which closes any real gap or makes it far too narrow.", "The magnetic order is undecided, since the lowest states are too close to rank with confidence.", "r²SCAN puts europium's filled 4f states too high, which often closes a gap. In that functional the crystal's electrons nearly fill whole bands, so the real one may well be a semiconductor. r²SCAN puts the filled 5f levels of uranium too high and the empty ones too low, which can close a gap. Such salts are usually insulators, so the real crystal may well have a gap."]}, "run_times": {"this_calculation": ["r²SCAN single point with density of states (40 atoms, 108 k-points, 484-point k-mesh for the density of states, spin-polarised): 21 min on 32 vCPUs (AMD EPYC).", "r²SCAN single point with density of states, with its SCF unconverged, 2 runs (40 atoms, 324 k-points, 484-point k-mesh for the density of states, spin-polarised): 69 min to 3.3 h each on 16 vCPUs (Intel Xeon).", "r²SCAN single point with density of states, out of memory (40 atoms, 324 k-points, 484-point k-mesh for the density of states, spin-polarised): 3 s on 32 vCPUs (AMD EPYC).", "Together these used 83 vCPU-hours."]}}